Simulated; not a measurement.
{"material": "amorphous Zn₀.₈Ga₀.₂O₁.₁ on GaN", "family": "amorphous insulators on GaN and silicon carbide", "design": {"channel": "GaN", "host": "Zn", "guest": "Ga", "share": 0.2, "nitrogen": 0}, "what": "one periodic stack of amorphous Zn₀.₈Ga₀.₂O₁.₁ and GaN(0001), with two interfaces", "formula": "Ga134Zn56H18N120O86", "method": "Quenched from the melt with the learned potential PET-MAD, and partly relaxed in r²SCAN with the channel's inner planes held. The barriers use this stack's line-up, HSE06 edges for the channel, and dielectric-dependent PBE0 edges for the vibrating glass. The channel is two mirrored halves, whose backs are capped with hydrogen and face each other across a gap.", "check_against_measurements": {"summary": "Barriers for holes were compared with 18 photoemission values from three groups, mostly of simple oxides on GaN. A change of insulator within one group's values was 0.63 eV off, against 1.03 eV for predicting no change, but among the metal oxides alone it was hardly better than predicting no change. Barriers for electrons failed the same check (1.6 eV off, no better than no change), and oxynitrides, the interface's own dipole and the other properties are unchecked.", "properties": {"barrier for holes": {"bar": "missed, with an error in a change of 0.63 eV, where 0.5 was allowed and predicting no change gives 1.03", "least_change_taken_as_resolved": "0.65 eV"}}, "failed": {"barrier for electrons": "an error in a change of 1.63 eV, against a bar of 0.50 and 1.60 for predicting no change"}}, "known_limit": "Against 12 measured cases on GaN and SiC, ten of this method's conduction edges were within about 0.8 eV, as often high as low. MgO's was about 3 eV too low, and that of an oxide of Al and Ti 1.5 eV too high. So a change in the barrier for electrons between insulators was no better than predicting none.", "caveats": ["By our own rule, a cell is partly crystallised if its cations' strongest Bragg peak is over half a perfect crystal's. Glassy ones have 0.15 to 0.4 of it, and some lie between.", "The hybrid's gaps of these glasses can miss those of real films by about 2 eV either way. Silica's is 9.9 eV against a measured 8.9 (Afanas'ev and Stesmans, 2000), and MgO's barriers on GaN are 2.3 eV for holes and 0.1 for electrons, against a measured 1.2 and 2.8 (Supardan and colleagues, 2019)."], "against_photoemission": "This very pair wasn't compared. In the check's ZnO on GaN, the barrier for holes is 0.71 eV below one group's measured value. This design may miss by another amount.", "quench_ps": 13.8, "partly_crystallised": false, "strongest_bragg_peak_of_the_cations": 0.215, "barriers_ev": {"electrons": -0.063, "holes": 0.336}, "r2scan_gap_at_one_k_point_ev": 1.727, "largest_force_left_ev_angstrom": 0.106, "structure_from_learned_potential": {"lattice_angstrom": [[9.567, 5.524, 0.0], [-9.567, 5.524, 0.0], [0.0, 0.0, 49.51]], "sites_fractional": [["Ga", 0.0009, 0.5032, 0.5657], ["Ga", 0.171, 0.8375, 0.5668], ["Ga", 0.0018, 0.0014, 0.5663], ["Ga", 0.1622, 0.3326, 0.5674], ["Ga", 0.3325, 0.6723, 0.5662], ["Ga", 0.3373, 0.1741, 0.5685], ["Ga", 0.4933, 0.5067, 0.5699], ["Ga", 0.6685, 0.8375, 0.5648], ["Ga", 0.4998, 0.0042, 0.5672], ["Ga", 0.6614, 0.3324, 0.5647], ["Ga", 0.8311, 0.6703, 0.566], ["Ga", 0.8345, 0.1691, 0.5646], ["N", 0.1669, 0.6704, 0.5533], ["N", 0.3353, 0.0073, 0.554], ["N", 0.168, 0.1694, 0.5545], ["N", 0.3279, 0.5016, 0.5546], ["N", 0.5002, 0.8377, 0.5536], ["N", 0.4985, 0.3427, 0.5545], ["N", 0.6625, 0.6659, 0.5541], ["N", 0.8366, 0.0022, 0.5529], ["N", 0.6656, 0.1672, 0.553], ["N", 0.8312, 0.5021, 0.5537], ["N", 0.0013, 0.8344, 0.554], ["N", 0.0008, 0.3362, 0.553], ["Ga", 0.1669, 0.6673, 0.5141], ["Ga", 0.3339, 0.0015, 0.5146], ["Ga", 0.1673, 0.1673, 0.5148], ["Ga", 0.3329, 0.4999, 0.5148], ["Ga", 0.4998, 0.8341, 0.5142], ["Ga", 0.499, 0.3349, 0.5148], ["Ga", 0.6653, 0.6653, 0.5145], ["Ga", 0.8341, 0.0002, 0.5138], ["Ga", 0.6661, 0.1661, 0.5139], ["Ga", 0.8332, 0.5003, 0.5142], ["Ga", 0.0005, 0.8335, 0.5144], ["Ga", 0.0008, 0.3339, 0.5139], ["N", 0.0, 0.5, 0.5013], ["N", 0.1667, 0.8333, 0.5013], ["N", 0.0, 0.0, 0.5013], ["N", 0.1667, 0.3333, 0.5013], ["N", 0.3333, 0.6667, 0.5013], ["N", 0.3333, 0.1667, 0.5013], ["N", 0.5, 0.5, 0.5013], ["N", 0.6667, 0.8333, 0.5013], ["N", 0.5, 0.0, 0.5013], ["N", 0.6667, 0.3333, 0.5013], ["N", 0.8333, 0.6667, 0.5013], ["N", 0.8333, 0.1667, 0.5013], ["Ga", 0.0, 0.5, 0.4618], ["Ga", 0.1667, 0.8333, 0.4618], ["Ga", 0.0, 0.0, 0.4618], ["Ga", 0.1667, 0.3333, 0.4618], ["Ga", 0.3333, 0.6667, 0.4618], ["Ga", 0.3333, 0.1667, 0.4618], ["Ga", 0.5, 0.5, 0.4618], ["Ga", 0.6667, 0.8333, 0.4618], ["Ga", 0.5, 0.0, 0.4618], ["Ga", 0.6667, 0.3333, 0.4618], ["Ga", 0.8333, 0.6667, 0.4618], ["Ga", 0.8333, 0.1667, 0.4618], ["N", 0.1667, 0.6667, 0.4489], ["N", 0.3333, 1.0, 0.4489], ["N", 0.1667, 0.1667, 0.4489], ["N", 0.3333, 0.5, 0.4489], ["N", 0.5, 0.8333, 0.4489], ["N", 0.5, 0.3333, 0.4489], ["N", 0.6667, 0.6667, 0.4489], ["N", 0.8333, 1.0, 0.4489], ["N", 0.6667, 0.1667, 0.4489], ["N", 0.8333, 0.5, 0.4489], ["N", 0.0, 0.8333, 0.4489], ["N", 1.0, 0.3333, 0.4489], ["Ga", 0.1667, 0.6667, 0.4093], ["Ga", 0.3333, 1.0, 0.4093], ["Ga", 0.1667, 0.1667, 0.4093], ["Ga", 0.3333, 0.5, 0.4093], ["Ga", 0.5, 0.8333, 0.4093], ["Ga", 0.5, 0.3333, 0.4093], ["Ga", 0.6667, 0.6667, 0.4093], ["Ga", 0.8333, 1.0, 0.4093], ["Ga", 0.6667, 0.1667, 0.4093], ["Ga", 0.8333, 0.5, 0.4093], ["Ga", 0.0, 0.8333, 0.4093], ["Ga", 1.0, 0.3333, 0.4093], ["N", 0.0, 0.5, 0.3964], ["N", 0.1667, 0.8333, 0.3964], ["N", 0.0, 0.0, 0.3964], ["N", 0.1667, 0.3333, 0.3964], ["N", 0.3333, 0.6667, 0.3964], ["N", 0.3333, 0.1667, 0.3964], ["N", 0.5, 0.5, 0.3964], ["N", 0.6667, 0.8333, 0.3964], ["N", 0.5, 0.0, 0.3964], ["N", 0.6667, 0.3333, 0.3964], ["N", 0.8333, 0.6667, 0.3964], ["N", 0.8333, 0.1667, 0.3964], ["Ga", 0.0, 0.5, 0.3569], ["Ga", 0.1667, 0.8333, 0.3569], ["Ga", 0.0, 0.0, 0.3569], ["Ga", 0.1667, 0.3333, 0.3569], ["Ga", 0.3333, 0.6667, 0.3569], ["Ga", 0.3333, 0.1667, 0.3569], ["Ga", 0.5, 0.5, 0.3569], ["Ga", 0.6667, 0.8333, 0.3569], ["Ga", 0.5, 0.0, 0.3569], ["Ga", 0.6667, 0.3333, 0.3569], ["Ga", 0.8333, 0.6667, 0.3569], ["Ga", 0.8333, 0.1667, 0.3569], ["N", 0.1667, 0.6667, 0.3439], ["N", 0.3333, 1.0, 0.3439], ["N", 0.1667, 0.1667, 0.3439], ["N", 0.3333, 0.5, 0.3439], ["N", 0.5, 0.8333, 0.3439], ["N", 0.5, 0.3333, 0.3439], ["N", 0.6667, 0.6667, 0.3439], ["N", 0.8333, 1.0, 0.3439], ["N", 0.6667, 0.1667, 0.3439], ["N", 0.8333, 0.5, 0.3439], ["N", 0.0, 0.8333, 0.3439], ["N", 1.0, 0.3333, 0.3439], ["H", 0.3333, 1.0, 0.3233], ["H", 0.1667, 0.1667, 0.3233], ["H", 0.3333, 0.5, 0.3233], ["H", 0.5, 0.8333, 0.3233], ["H", 0.6667, 0.6667, 0.3233], ["H", 0.6667, 0.1667, 0.3233], ["H", 0.8333, 0.5, 0.3233], ["H", 0.0, 0.8333, 0.3233], ["H", 1.0, 0.3333, 0.3233], ["Ga", 0.0021, 0.4975, 0.0017], ["Ga", 0.164, 0.8288, 0.0014], ["Ga", 0.9983, 0.9969, 0.0], ["Ga", 0.1626, 0.3274, 0.9984], ["Ga", 0.3326, 0.6677, 0.9983], ["Ga", 0.3294, 0.1606, 0.9996], ["Ga", 0.4983, 0.4969, 0.0066], ["Ga", 0.6652, 0.8312, 0.9993], ["Ga", 0.4993, 0.9986, 0.0011], ["Ga", 0.6709, 0.3332, 0.9989], ["Ga", 0.831, 0.6626, 0.0001], ["Ga", 0.831, 0.1634, 0.0008], ["N", 0.1683, 0.6652, 0.0135], ["N", 0.3304, 0.9965, 0.0135], ["N", 0.1663, 0.165, 0.0129], ["N", 0.3304, 0.498, 0.0116], ["N", 0.4983, 0.8302, 0.0126], ["N", 0.4993, 0.3291, 0.0119], ["N", 0.6649, 0.6639, 0.0134], ["N", 0.8315, 0.9967, 0.0132], ["N", 0.6656, 0.166, 0.0134], ["N", 0.8343, 0.4985, 0.0133], ["N", 0.9975, 0.8295, 0.013], ["N", 0.9998, 0.3294, 0.0133], ["Ga", 0.1672, 0.6667, 0.0527], ["Ga", 0.333, 0.9995, 0.0527], ["Ga", 0.1664, 0.1665, 0.0521], ["Ga", 0.3308, 0.4999, 0.0526], ["Ga", 0.4998, 0.8328, 0.0521], ["Ga", 0.5002, 0.3307, 0.0528], ["Ga", 0.6684, 0.6684, 0.0532], ["Ga", 0.8334, 0.9998, 0.0524], ["Ga", 0.667, 0.1667, 0.0525], ["Ga", 0.8335, 0.4998, 0.0525], ["Ga", 0.9999, 0.8332, 0.0525], ["Ga", 0.9999, 0.3324, 0.0525], ["N", 0.0, 0.5, 0.0654], ["N", 0.1667, 0.8333, 0.0654], ["N", 0.0, 0.0, 0.0654], ["N", 0.1667, 0.3333, 0.0654], ["N", 0.3333, 0.6667, 0.0654], ["N", 0.3333, 0.1667, 0.0654], ["N", 0.5, 0.5, 0.0654], ["N", 0.6667, 0.8333, 0.0654], ["N", 0.5, 0.0, 0.0654], ["N", 0.6667, 0.3333, 0.0654], ["N", 0.8333, 0.6667, 0.0654], ["N", 0.8333, 0.1667, 0.0654], ["Ga", 0.0, 0.5, 0.1049], ["Ga", 0.1667, 0.8333, 0.1049], ["Ga", 0.0, 0.0, 0.1049], ["Ga", 0.1667, 0.3333, 0.1049], ["Ga", 0.3333, 0.6667, 0.1049], ["Ga", 0.3333, 0.1667, 0.1049], ["Ga", 0.5, 0.5, 0.1049], ["Ga", 0.6667, 0.8333, 0.1049], ["Ga", 0.5, 0.0, 0.1049], ["Ga", 0.6667, 0.3333, 0.1049], ["Ga", 0.8333, 0.6667, 0.1049], ["Ga", 0.8333, 0.1667, 0.1049], ["N", 0.1667, 0.6667, 0.1178], ["N", 0.3333, 1.0, 0.1178], ["N", 0.1667, 0.1667, 0.1178], ["N", 0.3333, 0.5, 0.1178], ["N", 0.5, 0.8333, 0.1178], ["N", 0.5, 0.3333, 0.1178], ["N", 0.6667, 0.6667, 0.1178], ["N", 0.8333, 1.0, 0.1178], ["N", 0.6667, 0.1667, 0.1178], ["N", 0.8333, 0.5, 0.1178], ["N", 0.0, 0.8333, 0.1178], ["N", 1.0, 0.3333, 0.1178], ["Ga", 0.1667, 0.6667, 0.1574], ["Ga", 0.3333, 1.0, 0.1574], ["Ga", 0.1667, 0.1667, 0.1574], ["Ga", 0.3333, 0.5, 0.1574], ["Ga", 0.5, 0.8333, 0.1574], ["Ga", 0.5, 0.3333, 0.1574], ["Ga", 0.6667, 0.6667, 0.1574], ["Ga", 0.8333, 1.0, 0.1574], ["Ga", 0.6667, 0.1667, 0.1574], ["Ga", 0.8333, 0.5, 0.1574], ["Ga", 0.0, 0.8333, 0.1574], ["Ga", 1.0, 0.3333, 0.1574], ["N", 0.0, 0.5, 0.1703], ["N", 0.1667, 0.8333, 0.1703], ["N", 0.0, 0.0, 0.1703], ["N", 0.1667, 0.3333, 0.1703], ["N", 0.3333, 0.6667, 0.1703], ["N", 0.3333, 0.1667, 0.1703], ["N", 0.5, 0.5, 0.1703], ["N", 0.6667, 0.8333, 0.1703], ["N", 0.5, 0.0, 0.1703], ["N", 0.6667, 0.3333, 0.1703], ["N", 0.8333, 0.6667, 0.1703], ["N", 0.8333, 0.1667, 0.1703], ["Ga", 0.0, 0.5, 0.2098], ["Ga", 0.1667, 0.8333, 0.2098], ["Ga", 0.0, 0.0, 0.2098], ["Ga", 0.1667, 0.3333, 0.2098], ["Ga", 0.3333, 0.6667, 0.2098], ["Ga", 0.3333, 0.1667, 0.2098], ["Ga", 0.5, 0.5, 0.2098], ["Ga", 0.6667, 0.8333, 0.2098], ["Ga", 0.5, 0.0, 0.2098], ["Ga", 0.6667, 0.3333, 0.2098], ["Ga", 0.8333, 0.6667, 0.2098], ["Ga", 0.8333, 0.1667, 0.2098], ["N", 0.1667, 0.6667, 0.2228], ["N", 0.3333, 1.0, 0.2228], ["N", 0.1667, 0.1667, 0.2228], ["N", 0.3333, 0.5, 0.2228], ["N", 0.5, 0.8333, 0.2228], ["N", 0.5, 0.3333, 0.2228], ["N", 0.6667, 0.6667, 0.2228], ["N", 0.8333, 1.0, 0.2228], ["N", 0.6667, 0.1667, 0.2228], ["N", 0.8333, 0.5, 0.2228], ["N", 0.0, 0.8333, 0.2228], ["N", 1.0, 0.3333, 0.2228], ["H", 0.3333, 1.0, 0.2434], ["H", 0.1667, 0.1667, 0.2434], ["H", 0.3333, 0.5, 0.2434], ["H", 0.5, 0.8333, 0.2434], ["H", 0.6667, 0.6667, 0.2434], ["H", 0.6667, 0.1667, 0.2434], ["H", 0.8333, 0.5, 0.2434], ["H", 0.0, 0.8333, 0.2434], ["H", 1.0, 0.3333, 0.2434], ["O", 0.4326, 0.8686, 0.7336], ["Zn", 0.5465, 0.1943, 0.7937], ["O", 0.4625, 0.9269, 0.8687], ["Ga", 0.9529, 0.9713, 0.8978], ["Zn", 0.9527, 0.2163, 0.7363], ["O", 0.2373, 0.2233, 0.7393], ["O", 0.1459, 0.3229, 0.6061], ["Ga", 0.3303, 0.9904, 0.949], ["Zn", 0.5362, 0.5761, 0.6827], ["Zn", 0.225, 0.3953, 0.7626], ["O", 0.5449, 0.6186, 0.9167], ["Ga", 0.877, 0.2966, 0.8382], ["Zn", 0.7044, 0.7018, 0.9387], ["O", 0.8646, 0.4875, 0.7477], ["Zn", 0.5519, 0.5842, 0.8784], ["Zn", 0.8209, 0.1834, 0.6784], ["O", 0.4827, 0.829, 0.6453], ["O", 0.5423, 0.3486, 0.7686], ["O", 0.8206, 0.2873, 0.6459], ["O", 0.4918, 0.8036, 0.7915], ["O", 0.256, 0.8605, 0.6558], ["Zn", 0.3985, 0.629, 0.9305], ["Zn", 0.9612, 0.988, 0.6696], ["Zn", 0.9098, 0.4414, 0.7129], ["O", 0.4626, 0.2539, 0.8215], ["O", 0.001, 0.6344, 0.9234], ["O", 0.2859, 0.6384, 0.8463], ["Zn", 0.8381, 0.0039, 0.6179], ["Zn", 0.1661, 0.8969, 0.7867], ["Ga", 0.7573, 0.6666, 0.637], ["O", 0.821, 0.0226, 0.6561], ["Zn", 0.9746, 0.7747, 0.6921], ["O", 0.3162, 0.9389, 0.9146], ["O", 0.8404, 0.0428, 0.9102], ["O", 0.9348, 0.4718, 0.8153], ["Ga", 0.5505, 0.2799, 0.6946], ["O", 0.6872, 0.4773, 0.6449], ["O", 0.9631, 0.5974, 0.6853], ["O", 0.7222, 0.2059, 0.7922], ["Zn", 0.4017, 0.6872, 0.7197], ["O", 0.7973, 0.1158, 0.8601], ["O", 0.3918, 0.5459, 0.7453], ["O", 0.7277, 0.7575, 0.754], ["O", 0.653, 0.3155, 0.6021], ["O", 0.0194, 0.4985, 0.9646], ["Zn", 0.15, 0.2797, 0.8187], ["Zn", 0.3231, 0.7516, 0.8802], ["O", 0.0499, 0.9438, 0.7657], ["Ga", 0.8721, 0.8982, 0.773], ["O", 0.4655, 0.142, 0.72], ["Ga", 0.0114, 0.8108, 0.8457], ["Zn", 0.9384, 0.0501, 0.8389], ["O", 0.4927, 0.0152, 0.9644], ["O", 0.3466, 0.2081, 0.6052], ["Zn", 0.3965, 0.8744, 0.7727], ["Zn", 0.6819, 0.4706, 0.7435], ["O", 0.6682, 0.8237, 0.9629], ["Zn", 0.1572, 0.154, 0.9455], ["Zn", 0.5618, 0.3223, 0.8565], ["O", 0.9305, 0.9159, 0.7068], ["Zn", 0.9953, 0.8043, 0.9435], ["O", 0.0043, 0.6495, 0.8614], ["O", 0.9152, 0.3432, 0.9138], ["O", 0.0338, 0.4102, 0.862], ["Zn", 0.446, 0.6848, 0.8229], ["Zn", 0.3746, 0.3926, 0.7205], ["O", 0.0061, 0.9994, 0.6043], ["O", 0.18, 0.9328, 0.7033], ["O", 0.9919, 0.498, 0.6025], ["O", 0.1722, 0.909, 0.8263], ["O", 0.9852, 0.313, 0.7026], ["O", 0.315, 0.666, 0.961], ["Zn", 0.8477, 0.4975, 0.9462], ["Zn", 0.6293, 0.8844, 0.6721], ["O", 0.683, 0.84, 0.6018], ["Zn", 0.1015, 0.0261, 0.7295], ["Ga", 0.1577, 0.6545, 0.9427], ["O", 0.6309, 0.1416, 0.9085], ["O", 0.1684, 0.8233, 0.9627], ["Ga", 0.8053, 0.1776, 0.8958], ["O", 0.8384, 0.1649, 0.6017], ["Zn", 0.8237, 0.9897, 0.9479], ["Zn", 0.16, 0.6656, 0.6707], ["Zn", 0.0474, 0.8559, 0.6221], ["O", 0.4996, 0.0116, 0.6049], ["O", 0.3444, 0.6944, 0.6041], ["O", 0.13, 0.1078, 0.9081], ["Zn", 0.9885, 0.3464, 0.6231], ["Ga", 0.3529, 0.8585, 0.6237], ["Zn", 0.2748, 0.5046, 0.6224], ["Zn", 0.875, 0.3851, 0.7797], ["O", 0.1539, 0.1626, 0.8459], ["O", 0.371, 0.038, 0.7783], ["Ga", 0.4569, 0.0542, 0.8918], ["O", 0.1533, 0.3138, 0.9613], ["O", 0.8211, 0.6511, 0.9632], ["O", 0.1929, 0.8473, 0.6038], ["Zn", 0.2916, 0.1013, 0.8356], ["Zn", 0.6756, 0.1617, 0.619], ["Ga", 0.5265, 0.7239, 0.6215], ["Zn", 0.1672, 0.4325, 0.6863], ["Zn", 0.2187, 0.4547, 0.8676], ["Zn", 0.7876, 0.0772, 0.7915], ["O", 0.3108, 0.1363, 0.9624], ["Zn", 0.7168, 0.7296, 0.8265], ["O", 0.4041, 0.166, 0.8738], ["O", 0.8246, 0.1596, 0.9632], ["O", 0.8752, 0.8148, 0.9181], ["Zn", 0.1043, 0.5839, 0.8343], ["O", 0.151, 0.5028, 0.6508], ["O", 0.9531, 0.2128, 0.8163], ["Zn", 0.3822, 0.1777, 0.7518], ["O", 0.8199, 0.9262, 0.8074], ["O", 0.6903, 0.341, 0.9621], ["Zn", 0.5654, 0.0449, 0.7192], ["O", 0.5784, 0.7467, 0.7017], ["O", 0.2032, 0.6303, 0.7098], ["O", 0.2363, 0.6219, 0.9092], ["O", 0.9365, 0.9078, 0.8628], ["O", 0.2896, 0.3968, 0.7974], ["Zn", 0.6331, 0.9322, 0.8601], ["Zn", 0.0044, 0.5212, 0.8923], ["O", 0.6642, 0.5225, 0.8593], ["O", 0.5555, 0.6038, 0.8055], ["O", 0.7294, 0.3099, 0.6951], ["O", 0.8424, 0.6702, 0.604], ["Ga", 0.273, 0.0256, 0.6705], ["O", 0.7119, 0.0324, 0.704], ["Zn", 0.8216, 0.4835, 0.6126], ["Zn", 0.6593, 0.1666, 0.947], ["Zn", 0.4709, 0.4086, 0.8002], ["O", 0.1837, 0.7609, 0.7625], ["Zn", 0.1731, 0.1688, 0.621], ["Zn", 0.2619, 0.2254, 0.8819], ["O", 0.1493, 0.074, 0.6554], ["Zn", 0.5425, 0.6811, 0.7705], ["O", 0.3581, 0.4235, 0.8773], ["O", 0.4676, 0.5369, 0.607], ["O", 0.5946, 0.7499, 0.8536], ["O", 0.9944, 0.9887, 0.963], ["Zn", 0.2469, 0.8319, 0.7243], ["Zn", 0.7468, 0.8809, 0.7225], ["Ga", 0.8235, 0.5314, 0.8426], ["O", 0.7533, 0.3435, 0.8538], ["O", 0.3397, 0.4402, 0.6853], ["O", 0.5739, 0.4473, 0.7091], ["O", 0.0457, 0.3892, 0.7593], ["Zn", 0.5071, 0.304, 0.6284], ["O", 0.4471, 0.1898, 0.6638], ["O", 0.9242, 0.7956, 0.6533], ["Zn", 0.0987, 0.5784, 0.7493], ["Zn", 0.9973, 0.3229, 0.9463], ["Zn", 0.8164, 0.4412, 0.6646], ["O", 0.6228, 0.694, 0.6508], ["O", 0.8573, 0.0505, 0.7558], ["O", 0.8688, 0.6936, 0.8222]]}, "structure_after_r2scan": {"lattice_angstrom": [[9.567, 5.524, 0.0], [-9.567, 5.524, 0.0], [0.0, 0.0, 49.51]], "sites_fractional": [["Ga", 0.0013, 0.5027, 0.5659], ["Ga", 0.1708, 0.837, 0.5674], ["Ga", 0.0027, 0.0004, 0.5666], ["Ga", 0.163, 0.3324, 0.5676], ["Ga", 0.3329, 0.6717, 0.5665], ["Ga", 0.3385, 0.1741, 0.5686], ["Ga", 0.4942, 0.5066, 0.5699], ["Ga", 0.6689, 0.8371, 0.5649], ["Ga", 0.5004, 0.0036, 0.5675], ["Ga", 0.6621, 0.3317, 0.5648], ["Ga", 0.831, 0.6693, 0.5664], ["Ga", 0.8354, 0.1685, 0.5647], ["N", 0.1675, 0.6703, 0.5535], ["N", 0.3359, 0.0067, 0.5542], ["N", 0.1689, 0.1692, 0.5545], ["N", 0.3286, 0.5015, 0.5546], ["N", 0.5005, 0.8372, 0.5537], ["N", 0.4995, 0.3425, 0.5544], ["N", 0.663, 0.6659, 0.554], ["N", 0.8375, 0.0016, 0.5529], ["N", 0.6662, 0.1664, 0.5531], ["N", 0.8318, 0.5015, 0.5537], ["N", 0.0017, 0.8335, 0.5542], ["N", 0.0017, 0.336, 0.5531], ["Ga", 0.167, 0.6674, 0.5143], ["Ga", 0.3339, 0.0014, 0.5149], ["Ga", 0.1674, 0.1673, 0.5149], ["Ga", 0.3329, 0.5, 0.515], ["Ga", 0.4998, 0.8342, 0.5143], ["Ga", 0.4992, 0.335, 0.5149], ["Ga", 0.6655, 0.6653, 0.5146], ["Ga", 0.8343, 0.0001, 0.5139], ["Ga", 0.6661, 0.166, 0.514], ["Ga", 0.8333, 0.5003, 0.5143], ["Ga", 0.0006, 0.8333, 0.5146], ["Ga", 0.001, 0.334, 0.5141], ["N", 0.0, 0.5, 0.5013], ["N", 0.1667, 0.8333, 0.5013], ["N", 0.0, 0.0, 0.5013], ["N", 0.1667, 0.3333, 0.5013], ["N", 0.3333, 0.6667, 0.5013], ["N", 0.3333, 0.1667, 0.5013], ["N", 0.5, 0.5, 0.5013], ["N", 0.6667, 0.8333, 0.5013], ["N", 0.5, 0.0, 0.5013], ["N", 0.6667, 0.3333, 0.5013], ["N", 0.8333, 0.6667, 0.5013], ["N", 0.8333, 0.1667, 0.5013], ["Ga", 0.0, 0.5, 0.4618], ["Ga", 0.1667, 0.8333, 0.4618], ["Ga", 0.0, 0.0, 0.4618], ["Ga", 0.1667, 0.3333, 0.4618], ["Ga", 0.3333, 0.6667, 0.4618], ["Ga", 0.3333, 0.1667, 0.4618], ["Ga", 0.5, 0.5, 0.4618], ["Ga", 0.6667, 0.8333, 0.4618], ["Ga", 0.5, 0.0, 0.4618], ["Ga", 0.6667, 0.3333, 0.4618], ["Ga", 0.8333, 0.6667, 0.4618], ["Ga", 0.8333, 0.1667, 0.4618], ["N", 0.1667, 0.6667, 0.4489], ["N", 0.3333, 1.0, 0.4489], ["N", 0.1667, 0.1667, 0.4489], ["N", 0.3333, 0.5, 0.4489], ["N", 0.5, 0.8333, 0.4489], ["N", 0.5, 0.3333, 0.4489], ["N", 0.6667, 0.6667, 0.4489], ["N", 0.8333, 1.0, 0.4489], ["N", 0.6667, 0.1667, 0.4489], ["N", 0.8333, 0.5, 0.4489], ["N", 0.0, 0.8333, 0.4489], ["N", 1.0, 0.3333, 0.4489], ["Ga", 0.1667, 0.6667, 0.4093], ["Ga", 0.3333, 1.0, 0.4093], ["Ga", 0.1667, 0.1667, 0.4093], ["Ga", 0.3333, 0.5, 0.4093], ["Ga", 0.5, 0.8333, 0.4093], ["Ga", 0.5, 0.3333, 0.4093], ["Ga", 0.6667, 0.6667, 0.4093], ["Ga", 0.8333, 1.0, 0.4093], ["Ga", 0.6667, 0.1667, 0.4093], ["Ga", 0.8333, 0.5, 0.4093], ["Ga", 0.0, 0.8333, 0.4093], ["Ga", 1.0, 0.3333, 0.4093], ["N", 0.0, 0.5, 0.3964], ["N", 0.1667, 0.8333, 0.3964], ["N", 0.0, 0.0, 0.3964], ["N", 0.1667, 0.3333, 0.3964], ["N", 0.3333, 0.6667, 0.3964], ["N", 0.3333, 0.1667, 0.3964], ["N", 0.5, 0.5, 0.3964], ["N", 0.6667, 0.8333, 0.3964], ["N", 0.5, 0.0, 0.3964], ["N", 0.6667, 0.3333, 0.3964], ["N", 0.8333, 0.6667, 0.3964], ["N", 0.8333, 0.1667, 0.3964], ["Ga", 0.0, 0.5, 0.3569], ["Ga", 0.1667, 0.8333, 0.3569], ["Ga", 0.0, 0.0, 0.3569], ["Ga", 0.1667, 0.3333, 0.3569], ["Ga", 0.3333, 0.6667, 0.3569], ["Ga", 0.3333, 0.1667, 0.3569], ["Ga", 0.5, 0.5, 0.3569], ["Ga", 0.6667, 0.8333, 0.3569], ["Ga", 0.5, 0.0, 0.3569], ["Ga", 0.6667, 0.3333, 0.3569], ["Ga", 0.8333, 0.6667, 0.3569], ["Ga", 0.8333, 0.1667, 0.3569], ["N", 0.1667, 0.6667, 0.3439], ["N", 0.3333, 1.0, 0.3439], ["N", 0.1667, 0.1667, 0.3439], ["N", 0.3333, 0.5, 0.3439], ["N", 0.5, 0.8333, 0.3439], ["N", 0.5, 0.3333, 0.3439], ["N", 0.6667, 0.6667, 0.3439], ["N", 0.8333, 1.0, 0.3439], ["N", 0.6667, 0.1667, 0.3439], ["N", 0.8333, 0.5, 0.3439], ["N", 0.0, 0.8333, 0.3439], ["N", 1.0, 0.3333, 0.3439], ["H", 0.3333, 1.0, 0.3233], ["H", 0.1667, 0.1667, 0.3233], ["H", 0.3333, 0.5, 0.3233], ["H", 0.5, 0.8333, 0.3233], ["H", 0.6667, 0.6667, 0.3233], ["H", 0.6667, 0.1667, 0.3233], ["H", 0.8333, 0.5, 0.3233], ["H", 0.0, 0.8333, 0.3233], ["H", 1.0, 0.3333, 0.3233], ["Ga", 0.004, 0.4983, 0.0013], ["Ga", 0.1655, 0.8294, 0.001], ["Ga", 0.9998, 0.9973, 0.9996], ["Ga", 0.1639, 0.3277, 0.9982], ["Ga", 0.334, 0.6681, 0.998], ["Ga", 0.3304, 0.1611, 0.9992], ["Ga", 0.4998, 0.4977, 0.0061], ["Ga", 0.6666, 0.8318, 0.9989], ["Ga", 0.5005, 0.9992, 0.0009], ["Ga", 0.6728, 0.3343, 0.9986], ["Ga", 0.8326, 0.6632, 0.9996], ["Ga", 0.8324, 0.1639, 0.0005], ["N", 0.17, 0.6661, 0.0134], ["N", 0.3317, 0.9972, 0.0134], ["N", 0.1676, 0.1653, 0.0128], ["N", 0.3316, 0.4984, 0.0116], ["N", 0.4999, 0.8308, 0.0124], ["N", 0.5007, 0.3296, 0.0117], ["N", 0.6668, 0.6647, 0.0132], ["N", 0.8331, 0.9973, 0.013], ["N", 0.667, 0.1667, 0.0132], ["N", 0.8361, 0.4993, 0.0132], ["N", 0.9991, 0.8301, 0.0129], ["N", 0.0011, 0.3299, 0.0132], ["Ga", 0.1673, 0.6669, 0.0525], ["Ga", 0.333, 0.9995, 0.0525], ["Ga", 0.1665, 0.1665, 0.052], ["Ga", 0.3308, 0.4999, 0.0523], ["Ga", 0.5, 0.8329, 0.0519], ["Ga", 0.5002, 0.3308, 0.0525], ["Ga", 0.6686, 0.6685, 0.0529], ["Ga", 0.8335, 0.9999, 0.0521], ["Ga", 0.6671, 0.1668, 0.0523], ["Ga", 0.8337, 0.4999, 0.0523], ["Ga", 0.0, 0.8333, 0.0522], ["Ga", 0.9999, 0.3324, 0.0523], ["N", 0.0, 0.5, 0.0654], ["N", 0.1667, 0.8333, 0.0654], ["N", 0.0, 0.0, 0.0654], ["N", 0.1667, 0.3333, 0.0654], ["N", 0.3333, 0.6667, 0.0654], ["N", 0.3333, 0.1667, 0.0654], ["N", 0.5, 0.5, 0.0654], ["N", 0.6667, 0.8333, 0.0654], ["N", 0.5, 0.0, 0.0654], ["N", 0.6667, 0.3333, 0.0654], ["N", 0.8333, 0.6667, 0.0654], ["N", 0.8333, 0.1667, 0.0654], ["Ga", 0.0, 0.5, 0.1049], ["Ga", 0.1667, 0.8333, 0.1049], ["Ga", 0.0, 0.0, 0.1049], ["Ga", 0.1667, 0.3333, 0.1049], ["Ga", 0.3333, 0.6667, 0.1049], ["Ga", 0.3333, 0.1667, 0.1049], ["Ga", 0.5, 0.5, 0.1049], ["Ga", 0.6667, 0.8333, 0.1049], ["Ga", 0.5, 0.0, 0.1049], ["Ga", 0.6667, 0.3333, 0.1049], ["Ga", 0.8333, 0.6667, 0.1049], ["Ga", 0.8333, 0.1667, 0.1049], ["N", 0.1667, 0.6667, 0.1178], ["N", 0.3333, 1.0, 0.1178], ["N", 0.1667, 0.1667, 0.1178], ["N", 0.3333, 0.5, 0.1178], ["N", 0.5, 0.8333, 0.1178], ["N", 0.5, 0.3333, 0.1178], ["N", 0.6667, 0.6667, 0.1178], ["N", 0.8333, 1.0, 0.1178], ["N", 0.6667, 0.1667, 0.1178], ["N", 0.8333, 0.5, 0.1178], ["N", 0.0, 0.8333, 0.1178], ["N", 1.0, 0.3333, 0.1178], ["Ga", 0.1667, 0.6667, 0.1574], ["Ga", 0.3333, 1.0, 0.1574], ["Ga", 0.1667, 0.1667, 0.1574], ["Ga", 0.3333, 0.5, 0.1574], ["Ga", 0.5, 0.8333, 0.1574], ["Ga", 0.5, 0.3333, 0.1574], ["Ga", 0.6667, 0.6667, 0.1574], ["Ga", 0.8333, 1.0, 0.1574], ["Ga", 0.6667, 0.1667, 0.1574], ["Ga", 0.8333, 0.5, 0.1574], ["Ga", 0.0, 0.8333, 0.1574], ["Ga", 1.0, 0.3333, 0.1574], ["N", 0.0, 0.5, 0.1703], ["N", 0.1667, 0.8333, 0.1703], ["N", 0.0, 0.0, 0.1703], ["N", 0.1667, 0.3333, 0.1703], ["N", 0.3333, 0.6667, 0.1703], ["N", 0.3333, 0.1667, 0.1703], ["N", 0.5, 0.5, 0.1703], ["N", 0.6667, 0.8333, 0.1703], ["N", 0.5, 0.0, 0.1703], ["N", 0.6667, 0.3333, 0.1703], ["N", 0.8333, 0.6667, 0.1703], ["N", 0.8333, 0.1667, 0.1703], ["Ga", 0.0, 0.5, 0.2098], ["Ga", 0.1667, 0.8333, 0.2098], ["Ga", 0.0, 0.0, 0.2098], ["Ga", 0.1667, 0.3333, 0.2098], ["Ga", 0.3333, 0.6667, 0.2098], ["Ga", 0.3333, 0.1667, 0.2098], ["Ga", 0.5, 0.5, 0.2098], ["Ga", 0.6667, 0.8333, 0.2098], ["Ga", 0.5, 0.0, 0.2098], ["Ga", 0.6667, 0.3333, 0.2098], ["Ga", 0.8333, 0.6667, 0.2098], ["Ga", 0.8333, 0.1667, 0.2098], ["N", 0.1667, 0.6667, 0.2228], ["N", 0.3333, 1.0, 0.2228], ["N", 0.1667, 0.1667, 0.2228], ["N", 0.3333, 0.5, 0.2228], ["N", 0.5, 0.8333, 0.2228], ["N", 0.5, 0.3333, 0.2228], ["N", 0.6667, 0.6667, 0.2228], ["N", 0.8333, 1.0, 0.2228], ["N", 0.6667, 0.1667, 0.2228], ["N", 0.8333, 0.5, 0.2228], ["N", 0.0, 0.8333, 0.2228], ["N", 1.0, 0.3333, 0.2228], ["H", 0.3333, 1.0, 0.2434], ["H", 0.1667, 0.1667, 0.2434], ["H", 0.3333, 0.5, 0.2434], ["H", 0.5, 0.8333, 0.2434], ["H", 0.6667, 0.6667, 0.2434], ["H", 0.6667, 0.1667, 0.2434], ["H", 0.8333, 0.5, 0.2434], ["H", 0.0, 0.8333, 0.2434], ["H", 1.0, 0.3333, 0.2434], ["O", 0.4435, 0.8726, 0.7335], ["Zn", 0.5622, 0.2038, 0.7921], ["O", 0.4738, 0.9264, 0.8695], ["Ga", 0.9541, 0.9717, 0.8966], ["Zn", 0.9465, 0.2013, 0.7377], ["O", 0.2431, 0.2244, 0.7398], ["O", 0.1488, 0.3235, 0.6062], ["Ga", 0.3328, 0.9919, 0.9486], ["Zn", 0.5422, 0.5757, 0.6834], ["Zn", 0.2274, 0.394, 0.7628], ["O", 0.5472, 0.614, 0.9167], ["Ga", 0.8881, 0.2928, 0.8387], ["Zn", 0.7092, 0.7035, 0.938], ["O", 0.877, 0.4956, 0.7491], ["Zn", 0.5587, 0.5815, 0.8782], ["Zn", 0.8273, 0.1826, 0.6781], ["O", 0.4868, 0.8271, 0.6458], ["O", 0.5556, 0.3611, 0.7681], ["O", 0.8234, 0.2857, 0.6459], ["O", 0.5363, 0.8357, 0.7907], ["O", 0.2597, 0.8584, 0.6561], ["Zn", 0.4022, 0.6297, 0.9298], ["Zn", 0.9644, 0.9827, 0.6699], ["Zn", 0.9025, 0.4309, 0.7147], ["O", 0.4759, 0.2563, 0.8205], ["O", 0.0057, 0.6348, 0.9229], ["O", 0.2963, 0.6434, 0.8442], ["Zn", 0.8421, 0.0033, 0.618], ["Zn", 0.1768, 0.8951, 0.7864], ["Ga", 0.7622, 0.6645, 0.6375], ["O", 0.828, 0.0219, 0.6561], ["Zn", 0.9798, 0.7709, 0.6929], ["O", 0.3176, 0.9431, 0.9141], ["O", 0.8385, 0.0389, 0.9097], ["O", 0.9404, 0.465, 0.8144], ["Ga", 0.5556, 0.2861, 0.6958], ["O", 0.6918, 0.4747, 0.6452], ["O", 0.9659, 0.5928, 0.6865], ["O", 0.7198, 0.1852, 0.7857], ["Zn", 0.4075, 0.6887, 0.7199], ["O", 0.8027, 0.1189, 0.8608], ["O", 0.397, 0.5503, 0.7465], ["O", 0.7373, 0.7206, 0.7546], ["O", 0.6545, 0.3125, 0.6021], ["O", 0.0236, 0.4999, 0.9643], ["Zn", 0.1509, 0.2819, 0.8181], ["Zn", 0.329, 0.7498, 0.8787], ["O", 0.0564, 0.9346, 0.7649], ["Ga", 0.8767, 0.8795, 0.7724], ["O", 0.4652, 0.1418, 0.7199], ["Ga", 0.0207, 0.8101, 0.8451], ["Zn", 0.9484, 0.0428, 0.8353], ["O", 0.4941, 0.0151, 0.9642], ["O", 0.3503, 0.209, 0.6052], ["Zn", 0.4137, 0.883, 0.7726], ["Zn", 0.7045, 0.5191, 0.7478], ["O", 0.6712, 0.824, 0.9625], ["Zn", 0.1595, 0.1542, 0.9445], ["Zn", 0.5706, 0.3223, 0.8559], ["O", 0.9367, 0.9139, 0.7071], ["Zn", 0.9992, 0.8041, 0.9426], ["O", 0.0139, 0.6482, 0.8607], ["O", 0.9207, 0.3451, 0.9134], ["O", 0.0461, 0.4125, 0.8614], ["Zn", 0.4645, 0.7002, 0.8227], ["Zn", 0.3853, 0.3974, 0.7221], ["O", 0.0101, 0.9994, 0.6043], ["O", 0.1853, 0.9295, 0.7038], ["O", 0.993, 0.4956, 0.6027], ["O", 0.1823, 0.9065, 0.826], ["O", 0.9845, 0.3061, 0.7039], ["O", 0.3188, 0.6663, 0.9607], ["Zn", 0.8525, 0.4976, 0.9456], ["Zn", 0.6334, 0.8837, 0.6726], ["O", 0.6839, 0.8416, 0.6018], ["Zn", 0.11, 0.0269, 0.7296], ["Ga", 0.1625, 0.6562, 0.9421], ["O", 0.6341, 0.1447, 0.9085], ["O", 0.1718, 0.8241, 0.9624], ["Ga", 0.8079, 0.1788, 0.896], ["O", 0.8414, 0.1636, 0.6016], ["Zn", 0.8275, 0.9906, 0.9475], ["Zn", 0.1624, 0.663, 0.6716], ["Zn", 0.0665, 0.871, 0.6253], ["O", 0.5023, 0.01, 0.6052], ["O", 0.3462, 0.6939, 0.6044], ["O", 0.1303, 0.1113, 0.9069], ["Zn", 0.9922, 0.3461, 0.6237], ["Ga", 0.3565, 0.8564, 0.6242], ["Zn", 0.2771, 0.5049, 0.6231], ["Zn", 0.878, 0.3702, 0.7792], ["O", 0.1625, 0.1581, 0.8436], ["O", 0.3798, 0.0415, 0.7781], ["Ga", 0.4612, 0.0539, 0.8914], ["O", 0.1549, 0.3128, 0.9611], ["O", 0.8252, 0.6516, 0.9627], ["O", 0.1965, 0.848, 0.6042], ["Zn", 0.303, 0.1018, 0.8335], ["Zn", 0.6796, 0.1601, 0.6191], ["Ga", 0.5312, 0.7225, 0.622], ["Zn", 0.1681, 0.4325, 0.6884], ["Zn", 0.2321, 0.4582, 0.8653], ["Zn", 0.7346, 0.0201, 0.7892], ["O", 0.3124, 0.1369, 0.9621], ["Zn", 0.7236, 0.7208, 0.8278], ["O", 0.4107, 0.1652, 0.8727], ["O", 0.8272, 0.1598, 0.963], ["O", 0.8793, 0.8153, 0.9171], ["Zn", 0.1116, 0.5826, 0.8327], ["O", 0.1531, 0.4991, 0.6517], ["O", 0.9543, 0.2045, 0.8163], ["Zn", 0.3934, 0.1854, 0.7524], ["O", 0.823, 0.9123, 0.8061], ["O", 0.6942, 0.3422, 0.9619], ["Zn", 0.5727, 0.0522, 0.7192], ["O", 0.5873, 0.7474, 0.7028], ["O", 0.2095, 0.6315, 0.7104], ["O", 0.2438, 0.6267, 0.9089], ["O", 0.9421, 0.9064, 0.8617], ["O", 0.2952, 0.3987, 0.7975], ["Zn", 0.6478, 0.9334, 0.862], ["Zn", 0.0136, 0.5226, 0.8916], ["O", 0.6739, 0.5245, 0.8579], ["O", 0.5592, 0.6067, 0.806], ["O", 0.7303, 0.3057, 0.6953], ["O", 0.8357, 0.6629, 0.6038], ["Ga", 0.2815, 0.0249, 0.6716], ["O", 0.7138, 0.0325, 0.7032], ["Zn", 0.8228, 0.4812, 0.6131], ["Zn", 0.6613, 0.1666, 0.9468], ["Zn", 0.4758, 0.4096, 0.8002], ["O", 0.2008, 0.7576, 0.7641], ["Zn", 0.1766, 0.1696, 0.621], ["Zn", 0.2648, 0.2207, 0.8799], ["O", 0.152, 0.0609, 0.6542], ["Zn", 0.5523, 0.6767, 0.7703], ["O", 0.3659, 0.421, 0.8758], ["O", 0.4687, 0.5373, 0.607], ["O", 0.6034, 0.7511, 0.8544], ["O", 0.9973, 0.9889, 0.9626], ["Zn", 0.2554, 0.8326, 0.7254], ["Zn", 0.7537, 0.8826, 0.7222], ["Ga", 0.8336, 0.5287, 0.8415], ["O", 0.761, 0.342, 0.8528], ["O", 0.3434, 0.4449, 0.6872], ["O", 0.5823, 0.4548, 0.7096], ["O", 0.0464, 0.3799, 0.7587], ["Zn", 0.5103, 0.3002, 0.629], ["O", 0.4507, 0.193, 0.6647], ["O", 0.9281, 0.7906, 0.654], ["Zn", 0.0968, 0.5754, 0.7498], ["Zn", 0.0003, 0.324, 0.9461], ["Zn", 0.8206, 0.4393, 0.6655], ["O", 0.6265, 0.6916, 0.6511], ["O", 0.8439, 0.0194, 0.7539], ["O", 0.8795, 0.6916, 0.8214]]}, "definitions": "The barrier for holes is the channel's valence edge less the insulator's, and that for electrons is the insulator's conduction edge less the channel's. By our own rule, the glass's valence edge passes over one filled level for every 20 anions, which in oxides usually puts it 0.2 to 0.7 eV under the highest, and with nitrogen can put it further. Its conduction edge passes over up to as many empty levels that are spread over fewer than ten atoms.", "run_times": ["r²SCAN and HSE06 on the channel's crystal (4 atoms): 11 s on 16 vCPUs (Intel Xeon).", "melt, quench and vibrations of the glass with PET-MAD, 6 runs (147 atoms): 1,848 to 3,832 s each on 4 vCPUs (AMD EPYC, Intel Xeon).", "r²SCAN relaxation of the glass in the DFT code, 6 runs (147 atoms): 253 to 1,046 s each on 16 vCPUs (Intel Xeon).", "levels of the glass in the DFT code, once with HSE06 and twice with dielectric-dependent PBE0, 6 runs (147 atoms): 1,104 to 1,417 s each on 16 vCPUs (Intel Xeon).", "melt and quench of the insulator on the channel with PET-MAD, 10 runs (324 atoms): 1,195 to 1,860 s each on 16 vCPUs (AMD EPYC, Intel Xeon).", "r²SCAN relaxation of the stack in the DFT code, 10 runs (414 atoms): 522 to 1,761 s each on 16 vCPUs (Intel Xeon)."]}